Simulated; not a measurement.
{"formula": "HfO2", "space_group": "P2_1/c", "property": "a dopant's or impurity's charge states, levels and formation energy", "of": {"defect": "interstitial H"}, "series": ["Guests between the atoms in HfO2 (P2_1/c)", "H between the atoms in different crystals"], "results": {"r²SCAN": {"method": {"name": "r²SCAN supercell at one k-point, searched from several starting structures in PBEsol, corrected for its size, and set against HSE06's band edges, with the energies of the states that are stable or nearly so from a larger supercell of 144 atoms", "program": "VASP 6.6.1 for the supercells and the alignment of the band edges, and our DFT code for the host's permittivities, gap in HSE06 and competing phases, with our own scripts for the search, the relaxations and the size correction", "known_error": "As it's run here, 10 levels of interstitial hydrogen were 0.07 eV from measured ones on average, or 25% of their mean depth, and mostly too deep. The tests of the method as it's run here weren't blind: the calculation, and our rules for which values count, were refined after results on those cases had been seen, though nothing was fitted to them. With earlier builds and no larger supercell, a blind test passed our mark on hydrogen in eight semiconductors, whose depths were 0.07 eV from measured ones on average (17% of the mean depth). In wide gaps hydrogen came out deep where a shallow state is also seen. Formation energies were checked only for 8 interstitial 3d metals in Si, and were 0.43 eV (16%) from measured ones on average, and mostly too low.", "formation_energies": "They are VASP's, all lowered by 0.05 eV, which is our DFT code's difference from it on single points at a charge of +1, each with its own elements. That is because VASP's PAW files here are lighter."}, "values": {"host_band_gap_in_HSE06_eV": 5.68, "stable_charges": [1, -1], "transition_levels": [{"charges": "+1/-1", "above_valence_band_eV": 3.91, "below_conduction_band_eV": 1.78}], "formation_energy_with_fermi_level_at_valence_band_top_eV": {"+1": -1.81, "-1": 6.0}, "formation_energy_with_fermi_level_in_mid_gap_eV": 1.03, "growth_for_these_energies": {"favours_the_defect": "most", "chemical_potentials_from_elements_at_0_K_eV": {"H": -0.71}, "in_equilibrium_with": ["H₂ gas at 1000 K and 1 bar"]}}, "bader_charges": {"method": "Bader's partition of r²SCAN's density in our DFT code, on VASP's structures and spins, in units of e. They are usually much smaller than formal charges.", "by_the_cell's_charge": {"+1": {"guest": 0.59, "nearest_neighbours": [{"element": "O", "count": 1, "mean_charge": -1.31, "in_the_perfect_crystal": -1.34}]}, "−1": {"guest": -0.53, "nearest_neighbours": [{"element": "Hf", "count": 3, "mean_charge": 2.67, "in_the_perfect_crystal": 2.73}, {"element": "O", "count": 4, "mean_charge": -1.35, "in_the_perfect_crystal": -1.36}]}}}, "second_code": {"method": "Our DFT code repeated the stable states in r²SCAN as single points on VASP's structures and spins, with its own PAW files and its own energies of the elements. It then searched each for a lower electronic state, with the spin free and the atoms held. The structures, the band edges, any change in a larger supercell and any hydrogen-like estimate are taken from the first calculation, so those aren't checked.", "levels_above_valence_band": {"(+1/−1)": {"VASP_eV": 3.91, "dft_eV": 3.95, "difference_as_percent_of_the_gap": 0.7}}, "formation_energy_from_the_elements_in_mid_gap": {"VASP_eV": 0.37, "dft_eV": 0.32, "difference_as_percent": -14.2}, "search_by_charge": {"+1": "It found no state more than 0.05 eV lower.", "−1": "It found no state more than 0.05 eV lower."}}, "g0w0": {"method": "Our DFT code ran G₀W₀ from r²SCAN, without spin–orbit coupling, on the host's own cell, with a k-mesh of 3×3×3, and on the defect's closed shells, with the supercell's 72 sites and one k-point. A closed shell's quasiparticle gives the level with the atoms held, and our own code corrects that for the cell's size, taking its charge as a point. VASP's energy of the relaxation that follows is added where an electron leaves, and subtracted where one arrives. A level that takes several electrons at once is the mean of its steps. These levels weren't converged in the cell's size or checked against measurements, and a d or f level can depend strongly on the functional from which G₀W₀ starts.", "host's_gap_eV": 6.11, "levels": {"(+1/−1)": {"r²SCAN's_level_as_percent_of_HSE06's_gap": 69, "no_value_in_G₀W₀": "Some of the charge went to a band."}}}}, "HSE06": {"method": {"name": "HSE06 supercell at one k-point, with the atoms relaxed from where r²SCAN left them after a search in PBEsol, and corrected for its size, with r²SCAN's changes of energy in a larger supercell of 144 atoms", "program": "Our DFT code, after the semilocal runs in VASP 6.6.1, with our own scripts for the search, the relaxations and the size correction", "known_error": "As it's run here, 10 levels of interstitial hydrogen were 0.06 eV from measured ones on average, or 23% of their mean depth. The tests of the method as it's run here weren't blind: the calculation, and our rules for which values count, were refined after results on those cases had been seen, though nothing was fitted to them. With an earlier build of VASP, no larger supercell and the atoms held, a blind test passed our mark on hydrogen in eight semiconductors, whose depths were 0.09 eV from measured ones on average (20% of the mean depth). In wide gaps hydrogen came out deep where a shallow state is also seen."}, "values": {"host_band_gap_eV": 5.72, "stable_charges": [1, -1], "transition_levels": [{"charges": "+1/-1", "above_valence_band_eV": 4.07, "below_conduction_band_eV": 1.65}]}}, "DD-RSH-CAM": {"method": {"name": "DD-RSH-CAM supercell at one k-point, with the atoms relaxed from where r²SCAN left them after a search in PBEsol, and corrected for its size, with r²SCAN's changes of energy in a larger supercell of 144 atoms", "program": "Our DFT code, after the semilocal runs in VASP 6.6.1, with our own scripts for the search, the relaxations and the size correction", "known_error": "As it's run here, 10 levels of interstitial hydrogen were 0.18 eV from measured ones on average, or 67% of their mean depth, and mostly too deep. We count that as a miss. The tests of the method as it's run here weren't blind: the calculation, and our rules for which values count, were refined after results on those cases had been seen, though nothing was fitted to them. With an earlier build of VASP, no larger supercell and the atoms held, a blind test passed our mark on hydrogen in eight semiconductors, whose depths were 0.13 eV from measured ones on average (29% of the mean depth). In wide gaps hydrogen came out deep where a shallow state is also seen."}, "values": {"host_band_gap_eV": 6.84, "stable_charges": [1, -1], "transition_levels": [{"charges": "+1/-1", "above_valence_band_eV": 4.84, "below_conduction_band_eV": 2.01}]}}}, "agreement": "The functionals r²SCAN, HSE06 and DD-RSH-CAM agree that this defect can turn positive (a donor level) or negative (an acceptor level), and that it is stable at a charge of +1 and −1. A level counts here however deep it is, and needn't dope the crystal. The one level that can be compared is (+1/−1): r²SCAN, HSE06 and DD-RSH-CAM put it 69%, 71% and 71% of the way up their gaps, and differ by 2% of the gap. These results aren't independent: the hybrids start from r²SCAN's structures and spins, or from each other's, and try no other charge, and r²SCAN takes HSE06's band edges.", "formation_energy_from_the_elements_in_mid_gap": {"about": "The guest comes from its element at 0 K, and any atom that it replaces returns to its own, so no compound limits their chemical potentials. The Fermi level is in the middle of HSE06's gap, and each method has its own lowest charge there. The elements have r²SCAN's structures and magnetic orders in each method, but for weak moments and moves worth under 0.05 eV, and any change that r²SCAN found in a larger supercell is added in each. Unless it's noted otherwise, the r²SCAN and rev-vdW-DF2 values are VASP's, shifted by our DFT code's difference from it on single points in r²SCAN. The HSE06 value comes from the same code and supercells as its levels, with no dispersion forces. The rev-vdW-DF2 value comes from single points in VASP on r²SCAN's structures and spins, at each charge within 0.5 eV of the lowest in r²SCAN. HSE06's and rev-vdW-DF2's formation energies haven't been checked against measurements.", "r²SCAN": {"program": "VASP, shifted towards our DFT code", "charge": 1, "energy_eV": 0.32}, "HSE06": {"program": "our DFT code", "charge": 1, "energy_eV": 0.2, "by_charge_with_fermi_level_at_valence_band_top_eV": {"+1": -2.66, "−1": 5.48}}, "rev-vdW-DF2": {"program": "VASP, shifted towards our DFT code", "charge": 1, "energy_eV": 0.36}, "agreement": {"on_the_sign": "they agree", "spread_eV": 0.16, "spread_as_percent_of_the_mean_size": 55}}, "explaining_quantities": {"about": "These are for the first supercell, and the charges that came out stable, except those whose energy is only an estimate. Each functional relaxes from the last one's structure, and stops once it's predicted to gain under 8 meV more (16 in r²SCAN, after its first step), so distances may be a few hundredths of an Å off its own minimum, or still the last one's. One k-point can split bonds that should be equal, by as much as 6% for a soft centre in a narrow gap, and so a splitting of that size doesn't show a real distortion. A guest's move off its site may be false too. Orbitals are Kohn–Sham ones at the supercell's one k-point, which misses the band edges, and count from that functional's own valence-band top with no correction for the cell's charge, so they aren't transition levels. The nearest atoms needn't all be bonded.", "host_band_edges_on_r²SCAN's_structure_with_the_mean_potentials_aligned": {"r²SCAN": {"valence_band_top_eV": 0.0, "conduction_band_bottom_eV": 4.55}, "HSE06": {"valence_band_top_eV": -0.7, "conduction_band_bottom_eV": 4.98}}, "host_static_permittivity_in_r²SCAN_principal_values": [14.6, 18.2, 20.1], "r²SCAN": {"moments_and_shares": "within VASP's atomic spheres", "by_charge": {"+1": {"no_atom_moved_in_this_functional": true, "nearest_atoms_Å": {"O": [1.0, 1.88, 2.22], "Hf": [2.34]}, "largest_move_of_a_host_atom_Å": 0.22, "the_cell's_moment_μB": 0, "highest_filled_orbital": {"eV": -0.12, "percent_on_the_guest": 0}, "lowest_empty_orbital": {"eV": 4.78, "percent_on_the_guest": 0}}, "-1": {"no_atom_moved_in_this_functional": true, "nearest_atoms_Å": {"Hf": [2.0, 2.08, 2.31], "O": [2.12, 2.14, 2.14, 2.29]}, "largest_move_of_a_host_atom_Å": 0.35, "the_cell's_moment_μB": 0, "highest_filled_orbital": {"eV": 1.06, "percent_on_the_guest": 23}, "lowest_empty_orbital": {"eV": 4.85, "percent_on_the_guest": 0}}}}, "HSE06": {"moments_and_shares": "Hirshfeld's and Voronoi's, in our DFT code", "by_charge": {"+1": {"nearest_atoms_Å": {"O": [0.98, 1.89, 2.24], "Hf": [2.33]}, "largest_move_of_a_host_atom_Å": 0.22, "the_cell's_moment_μB": 0, "highest_filled_orbital": {"eV": -0.11, "percent_on_the_guest": 0}, "lowest_empty_orbital": {"eV": 5.96, "percent_on_the_guest": 1}}, "-1": {"nearest_atoms_Å": {"Hf": [1.98, 2.07, 2.33], "O": [2.12, 2.15, 2.15, 2.29]}, "largest_move_of_a_host_atom_Å": 0.37, "the_cell's_moment_μB": 0, "highest_filled_orbital": {"eV": 1.18, "percent_on_the_guest": 38}, "lowest_empty_orbital": {"eV": 6.02, "percent_on_the_guest": 0}}}}, "DD-RSH-CAM": {"moments_and_shares": "Hirshfeld's and Voronoi's, in our DFT code", "by_charge": {"+1": {"nearest_atoms_Å": {"O": [0.97, 1.89, 2.25], "Hf": [2.32]}, "largest_move_of_a_host_atom_Å": 0.22, "the_cell's_moment_μB": 0, "highest_filled_orbital": {"eV": -0.12, "percent_on_the_guest": 0}, "lowest_empty_orbital": {"eV": 7.08, "percent_on_the_guest": 1}}, "-1": {"nearest_atoms_Å": {"Hf": [2.0, 2.08, 2.33], "O": [2.13, 2.15, 2.16, 2.29]}, "largest_move_of_a_host_atom_Å": 0.36, "the_cell's_moment_μB": 0, "highest_filled_orbital": {"eV": 1.42, "percent_on_the_guest": 42}, "lowest_empty_orbital": {"eV": 7.13, "percent_on_the_guest": 0}}}}}, "structure": {"host": {"relaxed_in": "r²SCAN", "relaxed_by": "our DFT code", "cell": {"a": 5.113, "b": 5.182, "c": 5.295, "beta": 99.47}, "sites": [["Hf", "4e", 0.2237, 0.0419, 0.2917], ["O", "4e", 0.052, 0.7423, 0.5215], ["O", "4e", 0.4299, 0.1661, 0.6561]], "starting_structure": "a measured one from the Crystallography Open Database"}, "defect_in_r²SCAN": {"supercell_vectors_Å": [[5.978, -5.182, -5.23], [5.978, 5.182, -5.23], [3.385, 0.0, 10.441]], "the_16_nearest_atoms_from_the_guest_by_charge_Å": {"+1": [["O", -0.36, -0.82, 0.44], ["O", -0.97, 1.56, -0.41], ["O", 1.37, 1.2, 1.26], ["Hf", -2.31, 0.15, 0.3], ["O", 1.81, 1.13, -1.33], ["Hf", 0.33, -0.3, 2.53], ["Hf", 0.81, -2.57, -0.18], ["O", -1.43, 0.74, 2.18], ["O", 0.03, -1.85, -2.04], ["O", 1.83, -1.46, 1.49], ["Hf", 0.74, 2.71, -0.14], ["O", 2.33, -1.37, -1.11], ["Hf", 2.98, 0.11, 0.3], ["Hf", 1.19, -0.33, -2.76], ["O", -0.55, 0.76, -3.02], ["O", -2.81, -1.34, -1.11]], "-1": [["Hf", 0.07, -1.96, -0.4], ["Hf", -0.38, 0.08, 2.04], ["O", -1.75, -1.05, 0.57], ["O", -1.1, 1.65, 0.79], ["O", 1.44, -0.78, -1.37], ["O", 0.76, -1.54, 1.52], ["Hf", -2.09, 0.49, -0.85], ["O", -0.56, 1.64, -1.86], ["O", -1.06, -1.01, -2.1], ["O", 1.77, 1.98, -0.2], ["O", 1.35, 1.14, 2.39], ["Hf", 0.51, 0.06, -3.09], ["Hf", 0.06, 3.11, -0.46], ["Hf", 2.96, 0.49, -0.93], ["O", 1.78, -3.18, -0.16], ["O", 2.19, 1.16, -2.78]]}}}, "notes": {"on all the methods": ["Charges from +1 to −1 were calculated, in a supercell of 72 atoms whose images lie 9.5 Å apart. There, at one mean-value k-point, away from Γ, VASP relaxed 40 defect structures with PBEsol, and then, with r²SCAN, the best at each charge that the defect held. A relaxation stops, often at its first step in the second functional, once it is predicted to gain under 4 meV more in the first or 8 meV in the second (16 after its first step), and that gain is counted. One that runs out of steps may have up to 50 meV left. The size correction (after Kumagai and Oba) uses a static permittivity of 15 to 20 by axis. Of the structures in PBEsol, 16 began from random places, at charges of +1 and −1. Where PBEsol left other forms near the best there, the lowest few were relaxed in r²SCAN too. Last, four in PBEsol began from the best structure of a nearby charge. That stage found no clearly lower state that is counted.", "Only its likeliest places and some random ones were calculated, so a lower one may have been missed.", "Only the nearest neighbours are listed, so longer bonds may be left out.", "Every value leaves out spin–orbit coupling, which in r²SCAN hardly changes the host's gap.", "The host was relaxed with its symmetry kept. On a coarser k-mesh that both codes took, VASP's gap with the supercell's PAW files differs from our DFT code's in HSE06 by −0.087 eV (−1.5%), and in DD-RSH-CAM by −0.165 eV (−2.4%). The conduction-band bottom is set by our DFT code's gap, so depths below it from VASP's cells would change by as much against VASP's own.", "DD-RSH-CAM's share of exact exchange comes from the electronic permittivity in r²SCAN, and wasn't made self-consistent. Fitted to the screening in the random-phase approximation on r²SCAN's bands, its inverse range is 1.51 Å⁻¹.", "The search can still miss a lower structure. In 91 settled defects of a random sample, twelve further random starting structures at each charge that they held lowered the least energy at some Fermi level by over 0.1 eV in 11, in r²SCAN's first supercell. The median of those falls was 0.4 eV (17% of the gap), and the largest 1.9 eV. Counting unstable charges too, 27 of 424 states fell by over 0.1 eV. This record's values include no such further random structures.", "To scale any error here, 0.1 eV is 1.8% of this crystal's gap in HSE06. The tests and other runs of ours that the methods' notes cite mostly used earlier builds of the programs."], "on r²SCAN": ["Aligned by the mean electrostatic potential, HSE06's valence-band top lies 0.70 eV below r²SCAN's, and its conduction-band bottom 0.43 eV above r²SCAN's, whose gap is 4.55 eV with the supercell's settings. Unless it is said below, a deep level stays put while those edges move, so its depth changes by that edge's shift.", "With r²SCAN, VASP also relaxed the states that are stable or nearly so in a larger supercell, of 144 atoms whose images lie 12.4 Å apart, and corrected them likewise. That changed their energies by −0.01 eV at +1, 0.00 eV at 0 and −0.01 eV at −1. The results include those changes, while the structures are the first cell's. Any other charge takes the change of the nearest one that was repeated. Counting from the valence-band top, the first cell alone gave (+1/−1) at 3.91 eV.", "The level (+1/−1) takes more than one electron at once (negative U), and there the charge 0 lies 1.02 eV higher with its electron self-trapped (and its self-interaction taken out).", "At a charge of +1, it has 1 O at 1.00 Å. At a charge of −1, it has 3 Hf at 2.00 to 2.31 Å and 4 O at 2.12 to 2.29 Å.", "These further numbers aren't settled. The distortion that traps the electron costs 3.45 eV, so that its light would peak at 1.48 eV.", "With the Fermi level at the valence-band top, the formation energy is 3.12 eV at a charge of 0. By these runs that charge is never stable.", "H₂ is taken as no richer than at 1000 K and 1 bar, and all else is at 0 K. With the Fermi level less than 1.81 eV above the valence-band top its energy is below zero, so it would form until it had pushed the Fermi level back.", "HSE06 often makes so wide a gap too narrow, by a few tenths of an eV or, in the widest, by over 2 eV, so levels may lie further from one edge or both than is given, and one just inside the true gap may be missed. The edges' error also passes into the formation energies of charged states, and of those with a shallow or localised carrier.", "The chemical potentials rest on energies at 0 K in r²SCAN, by our DFT code, of the elements, the host and any competing phases, each relaxed within its symmetry and searched for lower magnetic states in small cells. Those phases were picked from lists of known and predicted crystals by earlier calculations and learned potentials' estimates, so one may have been missed. Unmeasured cells that seem to be only the host with a little of the guest weren't counted."], "on HSE06": ["Our DFT code then relaxed the perfect cell and four of the defect's structures in HSE06, on the same lattice. The perfect cell's atoms hardly moved. The valence-band top and the gap of 5.72 eV are HSE06's by our DFT code for the crystal's own cell, whose atoms were relaxed likewise, but on a k-mesh and with its symmetry kept. That widened the gap by 0.04 eV.", "At each structure's end our DFT code searched for a lower electronic state, with the net spin free. The atoms were held in that search, so it can miss a state that is lower only once they have moved. For the states that count it found none more than 0.03 eV lower.", "With r²SCAN, VASP also relaxed the states that are stable or nearly so in a larger supercell, of 144 atoms whose images lie 12.4 Å apart, and corrected them likewise. That changed their energies by −0.01 eV at +1, 0.00 eV at 0 and −0.01 eV at −1. HSE06 wasn't run in that cell, and its energies at those charges are given the same changes. Any other charge takes the change of the nearest one that was repeated.", "As the Fermi level rises through the gap, the defect's charge goes from +1 to −1. (+1/−1) lies 4.07 eV above the valence-band top and 1.65 eV below the conduction-band bottom. It takes more than one electron at once (negative U), and there the charge 0 lies 1.38 eV higher.", "Counting from the valence-band top, the study from r²SCAN's energies, in HSE06's gap of 5.68 eV on r²SCAN's structure, has (+1/−1) at 3.91 eV.", "At a charge of +1, it has 1 O at 0.98 Å. At a charge of −1, it has 3 Hf at 1.98 to 2.33 Å and 4 O at 2.12 to 2.29 Å.", "The defect's own relaxation in HSE06 gained 0.02 eV at +1, 0.08 eV at 0 and 0.01 eV at −1.", "From H₂ gas at 1000 K and 1 bar, whatever else that would form, H⁺ costs −1.95 eV with the Fermi level at the valence-band top.", "HSE06 often makes so wide a gap too narrow, by a few tenths of an eV or, in the widest, by over 2 eV, so levels may lie further from one edge or both than is given, and one just inside the true gap may be missed."], "on DD-RSH-CAM": ["Our DFT code then relaxed the perfect cell and four of the defect's structures in DD-RSH-CAM, on the same lattice. The perfect cell's atoms moved by up to 0.02 Å, which gained 0.04 eV, and the defect's structures were given the same moves beforehand. The valence-band top and the gap of 6.84 eV are DD-RSH-CAM's by our DFT code for the crystal's own cell, whose atoms were relaxed likewise, but on a k-mesh and with its symmetry kept. That widened the gap by 0.09 eV. DD-RSH-CAM's share of exact exchange falls from 100% at short range to 22% at long range, which is the inverse of the crystal's electronic permittivity, and is half way between at 0.3 Å. Where a band edge is made of d levels whose shell isn't full, DD-RSH-CAM's gap can be far too wide: by 1 to 3 eV in the monoxides from MnO to NiO (Liu et al., 2020, J. Phys.: Condens. Matter 32, 015502). In our tests it is 0.7 eV too wide in TiO₂, whose shell is empty, and in LiCoO₂, whose cobalt has no moment, it is 6.5 eV where HSE06 gives 4.2.", "At each structure's end our DFT code searched for a lower electronic state, with the net spin free. The atoms were held in that search, so it can miss a state that is lower only once they have moved. For the states that count it found none more than 0.03 eV lower.", "With r²SCAN, VASP also relaxed the states that are stable or nearly so in a larger supercell, of 144 atoms whose images lie 12.4 Å apart, and corrected them likewise. That changed their energies by −0.01 eV at +1, 0.00 eV at 0 and −0.01 eV at −1. DD-RSH-CAM wasn't run in that cell, and its energies at those charges are given the same changes. Any other charge takes the change of the nearest one that was repeated.", "As the Fermi level rises through the gap, the defect's charge goes from +1 to −1. (+1/−1) lies 4.84 eV above the valence-band top and 2.01 eV below the conduction-band bottom. It takes more than one electron at once (negative U), and there the charge 0 lies 1.45 eV higher.", "Counting from the valence-band top, the study from r²SCAN's energies, in HSE06's gap of 5.7 eV, has (+1/−1) at 3.91 eV. That puts (+1/−1) 1.78 eV below HSE06's conduction-band bottom.", "At a charge of +1, it has 1 O at 0.97 Å. At a charge of −1, it has 3 Hf at 2.00 to 2.33 Å and 4 O at 2.13 to 2.29 Å.", "The defect's own relaxation in DD-RSH-CAM gained 0.06 eV at +1, 0.02 eV at 0 and 0.01 eV at −1.", "From H₂ gas at 1000 K and 1 bar, whatever else that would form, H⁺ costs −2.76 eV with the Fermi level at the valence-band top."]}, "run_times": ["HSE06 single point, with a search for lower states, in our DFT code (72 atoms): 23 s on one H200.", "HSE06 relaxation, with a search for lower states, in our DFT code, 2 runs (72 to 73 atoms): 16 to 26 s each on one H100.", "HSE06 band edges of the host in our DFT code (12 atoms): 18 s on 16 vCPUs (AMD EPYC).", "HSE06 relaxation of the host's own cell in our DFT code (12 atoms): 77 s on 8 vCPUs (AMD EPYC).", "HSE06 band edges of the host in our DFT code (12 atoms): 34 s on 8 vCPUs (AMD EPYC).", "HSE06 relaxation, with a search for lower states, in our DFT code, 3 runs (73 atoms): 19 to 29 s each on one H200.", "DD-RSH-CAM single point, with a search for lower states, in our DFT code (72 atoms): 29 s on one H100.", "DD-RSH-CAM relaxation, with a search for lower states, in our DFT code, 3 runs (72 to 73 atoms): 29 to 40 s each on one H200.", "DD-RSH-CAM band edges of the host in our DFT code (12 atoms): 44 s on 16 vCPUs (AMD EPYC).", "DD-RSH-CAM relaxation of the host's own cell in our DFT code (12 atoms): 110 s on 8 vCPUs (AMD EPYC).", "DD-RSH-CAM band edges of the host in our DFT code (12 atoms): 155 s on 8 vCPUs (Intel Xeon).", "DD-RSH-CAM relaxation, with a search for lower states, in our DFT code, 2 runs (73 atoms): 36 to 48 s each on one H100.", "HSE06 single point of a reference in our DFT code (2 atoms): 5 s on 8 vCPUs (AMD EPYC).", "DD-RSH-CAM single point of a reference in our DFT code (2 atoms): 14 s on 8 vCPUs (AMD EPYC).", "r²SCAN single point, with a search for lower states, in our DFT code, 3 runs (72 to 73 atoms): 40 to 107 s each on 8 vCPUs (AMD EPYC).", "r²SCAN single point of a reference in our DFT code (2 atoms): 4 s on 8 vCPUs (AMD EPYC).", "G₀W₀ of the host in our DFT code (12 atoms): 7 s on 32 vCPUs (AMD EPYC).", "G₀W₀ of a doped supercell in our DFT code, 2 runs (73 atoms): 102 to 107 s each on 16 vCPUs (AMD EPYC)."]}